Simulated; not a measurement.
{"formula": "Rb2CaVF6", "space_group": "Fm-3m", "property": "band gap", "method": {"name": "HSE06, without phonons or spin–orbit coupling", "program": "dft", "known_error": "In our tests on 44 magnetic insulators of 3d metals, HSE06 missed the measured gap, mostly an edge of absorption, by 0.7 eV on average, and was usually too wide."}, "notes": ["Whether the gap is direct is judged in the zone of the magnetic cell, which is twice as large as the crystal's primitive cell and folds its bands.", "Excitations within a partly filled d shell can absorb light far below this gap.", "The remaining notes are on the crystal's structure and ground state.", "r²SCAN+U can choose the wrong magnetic order, or give one to a crystal that really has none."], "caution": "The crystal's structure or ground state is in some doubt; see the notes after the results.", "structure": {"cell": {"a": 8.62}, "sites": [["Rb", "8c", 0.25, 0.25, 0.25], ["Ca", "4a", 0, 0, 0], ["V", "4b", 0.5, 0.5, 0.5], ["F", "24e", 0.2581, 0, 0]], "relaxed_in": "r²SCAN+U (U = 1 eV on V)", "starting_structure": "a calculated one from the Alexandria database"}, "values": {"band_gap_eV": 3.5, "gap_type": "indirect", "least_direct_gap_eV": 3.57, "sizes_of_the_largest_moments_within_atomic_spheres_μB": {"V": 2.28}}, "ground_state": {"method": "r²SCAN+U", "program": "dft", "energy_above_hull_meV_per_atom": 0, "band_gap_eV": 2.66, "magnetic_order": "antiferromagnetic", "kind_of_order_is_decided_in_this_method": false}, "notes_on_the_results": {"notes": ["The remaining notes are on the crystal's structure and ground state.", "The magnetic order is undecided, since the lowest states are too close to rank with confidence.", "The gap depends on the order: in r²SCAN+U and on the same k-points, another state, with a net moment of 3.0 μB per formula unit, has a gap that is 0.09 eV narrower."]}, "run_times": {"this_property": ["HSE06 single point (20 atoms, 32 k-points, spin-polarised): 20 s on 16 vCPUs (AMD EPYC)."]}}